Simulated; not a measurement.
{"formula": "Cs2S2O6", "space_group": "P6_3mc", "property": "dielectric response", "method": {"name": "r²SCAN perturbation theory, at 0 K", "program": "dft", "known_error": "In our tests against measurements, in r²SCAN, electronic permittivities of main-group and closed-shell compounds were typically 4% too high (65 crystals), and static ones under 20 were 4% off (85, mostly measured at room temperature)."}, "notes": ["The indices and the reflectance, at normal incidence, hold well below the gap and above the vibrations, and the polarisability is by Clausius and Mossotti's relation. A single permittivity is a mean over directions, and the single index and the reflectance follow from the mean electronic permittivity. The principal indices are listed lowest first, and the birefringence is their spread.", "Tensors have x along a and y in the plane of a and b, and a Born tensor is that of the atom at its site's listed position, with a row for each direction of the field. An element's sites are numbered in the structure's order.", "The listed frequencies are harmonic, at Γ and transverse, with each degenerate set given once. Stability away from Γ wasn't calculated.", "The static permittivity is for a cell that keeps its shape, so it leaves out any part from a piezoelectric strain.", "The remaining notes are on the crystal's structure and ground state.", "The gap in r²SCAN is typically 20 to 30% too narrow, by our tests."], "structure": {"cell": {"a": 6.349, "c": 11.672}, "sites": [["Cs", "2a", 0, 0, 0], ["Cs", "2b", "1/3", "2/3", 0.2395], ["S", "2b", "1/3", "2/3", 0.7207], ["S", "2b", "1/3", "2/3", 0.9053], ["O", "6c", 0.2044, 0.7956, 0.6909], ["O", "6c", 0.4619, 0.5381, 0.9376]], "relaxed_in": "r²SCAN", "starting_structure": "a measured one from the Crystallography Open Database"}, "values": {"static_permittivity": 5.49, "electronic_permittivity": 2.33, "ionic_permittivity": 3.15, "refractive_index": 1.53, "principal_refractive_indices": [1.522, 1.522, 1.539], "birefringence": 0.017, "reflectance_below_the_gap": 0.044, "electronic_polarisability_Å3_per_formula_unit": 15.0, "static_permittivity_tensor": [[5.02, 0, 0], [0, 5.02, 0], [0, 0, 6.42]], "electronic_permittivity_tensor": [[2.32, 0, 0], [0, 2.32, 0], [0, 0, 2.37]], "born_charges_e": [{"site": "Cs1", "mean": 1.38, "tensor": [[1.46, 0, 0], [0, 1.46, 0], [0, 0, 1.22]]}, {"site": "Cs2", "mean": 1.31, "tensor": [[1.39, 0, 0], [0, 1.39, 0], [0, 0, 1.13]]}, {"site": "S1", "mean": 2.65, "tensor": [[2.75, 0, 0], [0, 2.75, 0], [0, 0, 2.45]]}, {"site": "S2", "mean": 2.55, "tensor": [[2.64, 0, 0], [0, 2.64, 0], [0, 0, 2.37]]}, {"site": "O1", "mean": -1.33, "tensor": [[-1.61, 0.36, -0.38], [0.36, -1.19, 0.22], [-0.54, 0.31, -1.18]]}, {"site": "O2", "mean": -1.3, "tensor": [[-1.56, 0.37, -0.25], [0.37, -1.13, 0.14], [-0.43, 0.25, -1.22]]}], "infrared_active_frequencies_cm-1": [50, 50, 63, 81, 97, 194, 267, 313, 505, 537, 551, 688, 978, 1083, 1210, 1225], "permittivity_that_each_adds": [0.03, 0.03, 1.13, 0.22, 1.37, 0.01, 0.0, 0.0, 0.05, 0.0, 0.16, 0.0, 0.03, 0.0, 0.01, 0.11], "other_optical_frequencies_cm-1": [35, 39, 42, 54, 80, 81, 96, 97, 101, 119, 123, 197, 268, 311, 506, 536, 595, 691, 1000, 1083, 1202, 1232], "highest_polar_longitudinal_frequency_cm-1": 1270}, "measured": ["Measured: refractive index 1.5438 (at 589 nm, along c).", "Measured: refractive index 1.523 (at 589 nm, in the basal plane)."], "ground_state": {"method": "r²SCAN", "program": "dft", "energy_above_hull_meV_per_atom": 18, "magnetic_order": "none"}, "notes_on_the_results": {"notes": ["Of the 3.15 that the ions add to the mean permittivity, 1.37 comes from the vibration at 97 cm⁻¹ (kinetic energy 40% Cs, 38% O and 22% S) and 1.13 from that at 63 cm⁻¹ (40% Cs, 36% O and 24% S). The polar vibrations' mean frequency, weighted by what each adds and taken over inverse squares, is 82 cm⁻¹.", "The lowest optical vibration's kinetic energy is 61% Cs, 24% O and 15% S, and the highest one's 56% O and 44% S."]}, "run_times": {"this_property": ["r²SCAN DFPT Γ-point phonons, permittivity and Born charges with their ground state (20 atoms, 32 k-points, further k-points of its own for the field's response): 44 s on 16 vCPUs (AMD EPYC)."]}}